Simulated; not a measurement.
{"formula": "Rb2MnTiS4", "space_group": "Fddd", "property": "altermagnetism and spin splitting", "method": {"name": "r²SCAN+rVV10", "program": "dft", "known_error": "Its classing of a given order agreed with a second analysis for all 137 antiferromagnets in our tests, so it is as sure as the calculated order and structure."}, "notes": ["These values belong to the calculated collinear order, which may well not be the real one, and another order would have others.", "The remaining notes are on the crystal's structure and ground state.", "Without a U, the gap in r²SCAN+rVV10 of a compound with moments on an open d shell can be several times too narrow.", "r²SCAN+rVV10 can choose the wrong magnetic order, or give one to a crystal that really has none."], "values": {"is_altermagnet": false, "largest_spin_moment_within_a_sphere_μB": 3.96}, "structure": {"origin_choice": 2, "cell": {"a": 5.81, "b": 13.29, "c": 23.426}, "sites": [["Rb", "16g", 0.125, 0.125, 0.3019], ["Mn", "8a", 0.125, 0.125, 0.125], ["Ti", "8b", 0.125, 0.125, 0.625], ["S", "32h", 0.113, 0.2768, 0.8219]], "relaxed_in": "r²SCAN+rVV10", "starting_structure": "a calculated one from the Alexandria database"}, "ground_state": {"method": "r²SCAN+rVV10", "program": "dft", "energy_above_hull_meV_per_atom": 30, "magnetic_order": "antiferromagnetic"}, "notes_on_the_results": {"notes": ["In the calculated order, spins are parallel out to 5.81 Å, and opposed in all of the Mn–Mn pairs at 6.89 Å and in none at 7.25 Å. The real crystal's pattern can be another.", "It isn't an altermagnet, since an inversion takes one spin's atoms to the other's, which makes the two spins' bands the same at every k-point. None of the orders that were searched is one."]}}